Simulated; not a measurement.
{"formula": "AgCdCl6", "space_group": "P-1", "property": "effective masses", "method": {"name": "r²SCAN+rVV10 without spin–orbit coupling or phonons, as the bare bands' conductivity masses, averaged over each edge's carriers at 300 K", "program": "The DFT code and BoltzTraP2 26.3.1"}, "notes": ["A carrier's mass is the harmonic mean over directions.", "The distance to the next band is the least at one k-point, among the states within 0.1 eV of the edge.", "The moments are held in their order, which a real crystal may have lost at 300 K. Another order, even of nearly the same energy, can halve or double a heavy mass.", "Values are capped at 50 mₑ. A heavier mass is only rough, and the interpolation's noise can make it far too light.", "The remaining notes are on the crystal's structure and ground state.", "Without a U, the gap in r²SCAN+rVV10 of a compound with moments on an open d shell can be several times too narrow.", "r²SCAN+rVV10 can choose the wrong magnetic order, or give one to a crystal that really has none."], "caution": "Some of these results are doubtful; see the notes after them.", "values": {"electron_mass_mₑ": 35, "electron_masses_by_direction_mₑ": {"at 12° from [110]": 19, "at 13° from the normal to the ab plane": 36, "at 28° from [1−10]": "over 50"}, "electron_mass_within_layers_mₑ": 34, "electron_density_of_states_mass_mₑ": 15, "effective_density_of_conduction_states_at_300_K_per_cm3": 1.4e+21, "distance_to_the_next_conduction_band_of_its_spin_eV": 2.04, "hole_mass_mₑ": 7.8, "hole_masses_by_direction_mₑ": {"at 19° from the normal to the ab plane": 4.1, "at 19° from b": 8.0, "at 4° from the normal to the bc plane": "over 50"}, "hole_mass_within_layers_mₑ": 13, "hole_density_of_states_mass_mₑ": 6.8, "effective_density_of_valence_states_at_300_K_per_cm3": 4.4e+20, "distance_to_the_next_valence_band_of_its_spin_eV": 0.09}, "structure": {"cell": {"a": 3.887, "b": 6.517, "c": 8.807, "alpha": 103.73, "beta": 90.56, "gamma": 93.42}, "sites": [["Ag", "1a", 0, 0, 0], ["Cd", "1e", 0.5, 0.5, 0], ["Cl", "2i", 0.0033, 0.6316, 0.8389], ["Cl", "2i", 0.4143, 0.1204, 0.8248], ["Cl", "2i", 0.4543, 0.3569, 0.5199]], "relaxed_in": "r²SCAN+rVV10", "starting_structure": "a calculated one from the Alexandria database"}, "ground_state": {"method": "r²SCAN+rVV10", "program": "dft", "energy_above_hull_meV_per_atom": 36, "magnetic_order": "antiferromagnetic"}, "notes_on_the_results": {"notes": ["Electrons: 19.4 mₑ at 12° from [110], 35.8 at 13° from the normal to the ab plane and 140 at 28° from [1−10], with a harmonic mean of 34.6. Within the layers the mass runs from 19.7 mₑ at 2° from [110] to 130 at 26° from [1−10], with a harmonic mean of 34.4, or 28.3 with the heavier counted as 50. Their density-of-states mass, with all bands and valleys, is 14.8 mₑ. At the edge's own wavevector, the next band of its spin lies 2.17 eV higher. Among the states within 0.1 eV of the edge, that vertical distance falls to about 2.04 eV.", "Holes: 4.09 mₑ at 19° from the normal to the ab plane, 8.01 at 19° from b and 77 at 4° from the normal to the bc plane, with a harmonic mean of 7.85. Within the layers the mass runs from 7.30 mₑ along b to 69 at 2° from the normal to the bc plane, with a harmonic mean of 13.2, or 12.7 with the heavier counted as 50. Their density-of-states mass, with all bands and valleys, is 6.78 mₑ. At the edge's own wavevector, the next band of its spin lies 0.49 eV lower. Among the states within 0.1 eV of the edge, that vertical distance falls to about 0.09 eV.", "The gap of these bands, 0.60 eV, is well under HSE06's, 1.55, so their edges may be other states than the real ones, or have other shapes.", "The magnetic cell is twice as large as the crystal's primitive cell. That folds the bands, so the next band can be the same one, brought from another wavevector."], "on_the_method": {"known_error": "We have no test on magnets or on bands as narrow as its electrons' and holes', whose masses depend strongly on the functional, and whose real carriers often hop as small polarons."}}, "run_times": {"this_property": ["r²SCAN+rVV10 single point with band energies, 4 runs (16 atoms, 96 k-points, spin-polarised): from 32 s (bands at 74 k-points) to 81 s (bands at 293 k-points) on 16 vCPUs, summing to 3.0 min.", "BoltzTraP2, band interpolation and Boltzmann transport (16 atoms, 10 bands, 327 irreducible k-points): 5 s on 4 vCPUs (Intel Xeon).", "Together these used 49 vCPU-minutes."]}}